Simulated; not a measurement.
{"formula": "Ba2Pd12Si7", "space_group": "P-6", "property": "relaxed structure and formation energy", "method": {"name": "r²SCAN", "program": "dft", "known_error": "On alloys and other crystals with few anions or none in our tests, it missed measured formation enthalpies by 0.05 eV per atom and volumes by 1.5% on average. Its competing phases and elements may have used any of our builds. Put on one zero, their energies agreed within 0.13 meV per atom in nine of ten, but about one magnetic run in fifty ended in another state."}, "notes": ["A learned potential took the relaxation's first steps, and DFT finished it. No distortion of lower symmetry was looked for, except any that an order of spins or orbitals brings, so the crystal may be unstable against one.", "The hull is built from a list of measured and predicted phases of these elements, in the same method. Most of those were relaxed by a learned potential and then loosely by DFT, which in a few left the potential's cell as it was.", "In our tests the cohesive energies of 22 transition metals missed by 0.4 eV per atom on average, and a compound carries its elements' errors in proportion.", "The states at the Fermi level are averaged over about 0.1 eV.", "A label such as Ba1 counts that element's sites, in the structure's order.", "The formation energy is relative to bcc Ba, fcc Pd (ferromagnetic in r²SCAN, unlike the real metal; the moments lower that metal by about 10 meV per Pd atom) and diamond Si.", "Our list of phases has no other structure of this formula, so none was compared."], "structure": {"cell": {"a": 10.25, "c": 3.844}, "sites": [["Ba", "1a", 0, 0, 0], ["Ba", "1d", "1/3", "2/3", 0.5], ["Pd", "3j", 0.1004, 0.3898, 0], ["Pd", "3j", 0.402, 0.2145, 0], ["Pd", "3k", 0.0484, 0.7635, 0.5], ["Pd", "3k", 0.5363, 0.0998, 0.5], ["Si", "1e", "2/3", "1/3", 0], ["Si", "3j", 0.0574, 0.6171, 0], ["Si", "3k", 0.2753, 0.0415, 0.5]], "relaxed_in": "r²SCAN", "before_relaxation": {"source": "a calculated one from the Alexandria database", "space_group": "P-6", "cell": {"a": 10.3, "c": 3.885}, "sites": [["Ba", "1a", 0, 0, 0], ["Ba", "1d", "1/3", "2/3", 0.5], ["Pd", "3j", 0.1008, 0.3906, 0], ["Pd", "3j", 0.4006, 0.2141, 0], ["Pd", "3k", 0.0484, 0.7632, 0.5], ["Pd", "3k", 0.5386, 0.1049, 0.5], ["Si", "1e", "2/3", "1/3", 0], ["Si", "3j", 0.0583, 0.6162, 0], ["Si", "3k", 0.2742, 0.0419, 0.5]]}}, "values": {"formation_energy_eV_per_atom": -0.66, "energy_above_hull_meV_per_atom": 69, "cohesive_energy_eV_per_atom": 4.75, "band_gap_eV": 0.0, "states_at_fermi_level_per_eV_per_atom": 0.41, "unenhanced_sommerfeld_coefficient_mJ_per_K2_per_mol_of_atoms": 0.97, "density_g_per_cm3": 8.3, "volume_Å3_per_atom": 16.66, "magnetic_order": "none", "dimensions_of_bonding": 3, "is_polar": false, "nearest_neighbours_Å": {"Pd–Si": 2.35, "Ba–Si": 3.24}, "neighbours": {"Ba1 and Ba2": "6 Si at 3.24 to 3.26 Å, 12 Pd at 3.27 to 3.85 Å and 2 Ba at 3.84 Å", "Pd1": "4 Si (2 at 2.46, 1 at 2.58 and 1 at 2.67 Å), 5 Pd (1 at 2.83, 2 at 2.88 and 2 at 3.02 Å) and 3 Ba (2 at 3.27 and 1 at 3.59 Å)", "Pd2": "4 Si (1 at 2.35, 1 at 2.42 and 2 at 2.49 Å), 7 Pd at 2.83 to 2.95 Å and 1 Ba at 3.57 Å", "Pd3": "4 Si (2 at 2.47, 1 at 2.63 and 1 at 2.72 Å), 5 Pd (4 at 2.88 and 1 at 2.91 Å) and 3 Ba (2 at 3.32 and 1 at 3.52 Å)", "Pd4": "5 Si (1 at 2.43, 2 at 2.60 and 2 at 2.83 Å) and 7 Pd at 2.91 to 3.02 Å", "Si1": "9 Pd (3 at 2.35 and 6 at 2.83 Å)", "Si2 and Si3": "7 Pd at 2.42 to 2.72 Å and 2 Ba at 3.24 to 3.26 Å"}, "shortest_distances_of_other_pairs_Å": {"Si–Si": 3.58}, "lowest_mixture_of_other_formulas": [{"formula": "BaPd5Si3", "space_group": "Cmcm", "share_of_atoms": 0.857, "formation_energy_eV_per_atom": -0.736, "structure_is_from": "Alexandria"}, {"formula": "Pd2Si", "space_group": "P-62m", "share_of_atoms": 0.143, "formation_energy_eV_per_atom": -0.683, "structure_is_from": "the Materials Project"}], "energy_above_that_mixture_meV_per_atom": 69}, "notes_on_the_results": {"notes": ["No lower state came from starting with parallel spins."]}, "run_times": {"relaxation_and_ground_state": ["The learned potential PET-MAD, first guess at the structure, which DFT may not use (21 atoms): 14 s on 4 vCPUs (AMD EPYC).", "r²SCAN single point, 2 runs (21 atoms): 40 s (144 k-points, light settings) and 56 s (54 k-points, spin-polarised) on 4 vCPUs (Intel Xeon).", "r²SCAN single point, 3 runs (21 atoms): from 21 s (144 k-points, spin-polarised, light settings) to 24 s (325 k-points) on 16 vCPUs (Intel Xeon), summing to 67 s.", "r²SCAN relaxation (21 atoms, 160 k-points, 7 steps): 23 s on 16 vCPUs (Intel Xeon).", "r²SCAN single point with band energies (21 atoms, 160 k-points, bands at 113 k-points): 51 s on 16 vCPUs (Intel Xeon).", "Together these used 45 vCPU-minutes."]}}